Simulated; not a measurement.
{"film": "amorphous In–Ga oxide (In:Ga = 3:1)", "defect": "none", "method": "Plane-wave PAW DFT in VASP 6.6.1, with the potentials In_d, Ga_d_GW, Zn, O and H, at 450 eV, in a periodic amorphous cell of about 72 metal atoms, made self-consistent at the one k-point (¼, ¼, ¼). Each run begins with a rough one in PBEsol, which in a charged cell gives a BRMIX warning, as it starts from neutral atoms. Every run is a single point at a structure that r²SCAN relaxed in our DFT code, in a cell that a learned potential had quenched. The O K edge is the absorption of X-rays by one O's 1s electron, in the dipole approximation, as the mean of three polarisations. The cell is made self-consistent, without spin, with a whole 1s electron or half of one taken from that O and from the cell, in the meta-GGA r²SCAN or LAK. With that density held, the empty levels are found at four special k-points. A line's energy is its level, plus the cost in total energy of the whole hole in the same functional, plus one constant for each method, which puts crystalline ZnO's highest peak at 537.6 eV, the median of seven published spectra, which span 1.1 eV. Lines are Gaussians, 1 eV wide at half height, and there are no vibrations or excitations of a second electron. Everything is for 528 to 548 eV. The edge is where the cross-section first reaches 0.25 Mb, the mean energy is weighted by it, and a peak is a maximum that stands out by 3% of the highest. An initial-state shift is the depth of r²SCAN's 1s level with no hole, less the mean in the perfect cell. The O were drawn at random. In, Ga and Zn count as bonded to O within 2.65, 2.35 and 2.5 Å, and to H within 2.45, 2.2 and 2.25, and H to O within 1.3.", "film's_making": "The film is modelled by 8 cubic, periodic and stoichiometric cells of 180 atoms, with no surface and no hydrogen of their own. A learned potential cooled each from a melt, at 10 K/ps from 1,900 to 700 K, at no pressure. r²SCAN relaxed the cells to zero pressure, though a cube keeps a shear stress of about 1 GPa, and aged them: it put a vacancy (neutral, and +2) or a proton at each O, or a hydride beside each metal atom, relaxed, undid that and relaxed again, and kept any form that was over 0.04 eV lower with no O–O or metal–metal bond. A wider search can still find lower ones. A sputtered or ALD film isn't made so, and its structure may differ.", "known_errors": "At three sites in r²SCAN with a whole hole, a 3×3×3 mesh in place of the four k-points changed the cross-section by 1% on average, and moved the edge and peaks by at most 0.1 eV, though a faint peak can come or go. No larger cell was tried, and no second code has repeated a spectrum.", "lab_check": "Six measured peaks of crystalline β-Ga₂O₃, In₂O₃ and Mg(OH)₂ were compared with our nearest ones. On the scale that we had fixed beforehand, from the highest peaks of ZnO and MgO, r²SCAN's with a whole hole were 1.0 eV off on average, or 30% of the peaks' spacing, which misses our bar of 15%. That matched different peaks of MgO, so after seeing the spectra we set the scale here on ZnO alone. On it the miss is 0.5 eV (15%) with a whole hole in either functional, which is no fresh test. Half a hole does as well on the oxides, but gives no separate first peak in the hydroxide. The heights weren't checked, and we found no measured spectrum of a film like these or of a defect.", "series": "O K edges: perfect cells of amorphous In–Ga oxide (In:Ga = 3:1)", "cell": {"name": "cell 8", "atoms": "In54 Ga18 O108", "side_Å": 13.25, "film's_density_g/cm³": 6.51}, "atoms": [{"O": "atom 90", "neighbours_(and_how_many_O_each_metal_has)": "In at 2.09 Å (5 O), In at 2.14 Å (6 O), In at 2.20 Å (6 O), In at 2.31 Å (6 O)", "initial-state_shift_in_r²SCAN_eV": 0.16, "cross-section_in_Mb_at_every_0.5_eV_from_528_eV": {"r²SCAN, whole hole": "0.00 0.00 0.00 0.00 0.00 0.01 0.06 0.16 0.36 0.68 1.02 1.17 1.09 0.89 0.58 0.40 0.38 0.42 0.51 0.61 0.67 0.78 0.90 0.85 0.73 0.74 0.71 0.57 0.42 0.33 0.29 0.27 0.26 0.26 0.27 0.27 0.25 0.25 0.26 0.25 0.27"}, "peaks_in_eV_(and_Mb)": {"r²SCAN, whole hole": "533.5 (1.17), 539.1 (0.91)", "r²SCAN, half a hole": "533.9 (1.22), 538.9 (1.05), 540.6 (1.02)", "LAK, whole hole": "533.5 (1.13), 539.1 (0.86)"}, "edge_eV": {"r²SCAN, whole hole": 531.76, "r²SCAN, half a hole": 531.57, "LAK, whole hole": 531.72}, "mean_energy_eV": {"r²SCAN, whole hole": 538.19, "r²SCAN, half a hole": 538.35, "LAK, whole hole": 538.18}}, {"O": "atom 111", "neighbours_(and_how_many_O_each_metal_has)": "In at 2.06 Å (5 O), In at 2.14 Å (5 O), In at 2.14 Å (5 O)", "initial-state_shift_in_r²SCAN_eV": -0.27, "cross-section_in_Mb_at_every_0.5_eV_from_528_eV": {"r²SCAN, whole hole": "0.00 0.00 0.00 0.00 0.02 0.08 0.21 0.44 0.72 0.92 0.87 0.62 0.48 0.48 0.53 0.62 0.65 0.61 0.60 0.69 0.78 0.80 0.73 0.67 0.64 0.58 0.51 0.43 0.38 0.33 0.31 0.36 0.38 0.38 0.37 0.35 0.36 0.39 0.37 0.34 0.34"}, "peaks_in_eV_(and_Mb)": {"r²SCAN, whole hole": "532.6 (0.93), 535.9 (0.66), 538.3 (0.81), 544.1 (0.39), 546.6 (0.39)", "r²SCAN, half a hole": "532.7 (0.98), 535.8 (0.73), 538.3 (0.89), 543.7 (0.45), 546.2 (0.43)", "LAK, whole hole": "532.6 (0.89), 535.8 (0.63), 538.3 (0.78), 544.5 (0.38), 546.5 (0.38)"}, "edge_eV": {"r²SCAN, whole hole": 531.1, "r²SCAN, half a hole": 530.9, "LAK, whole hole": 531.05}, "mean_energy_eV": {"r²SCAN, whole hole": 538.41, "r²SCAN, half a hole": 538.51, "LAK, whole hole": 538.4}}, {"O": "atom 139", "neighbours_(and_how_many_O_each_metal_has)": "Ga at 1.91 Å (4 O), In at 2.21 Å (6 O), In at 2.21 Å (5 O), In at 2.25 Å (5 O)", "initial-state_shift_in_r²SCAN_eV": 0.64, "cross-section_in_Mb_at_every_0.5_eV_from_528_eV": {"r²SCAN, whole hole": "0.00 0.00 0.00 0.00 0.00 0.01 0.03 0.11 0.29 0.60 0.84 0.87 0.89 0.98 0.93 0.80 0.70 0.64 0.55 0.56 0.67 0.77 0.75 0.69 0.64 0.58 0.54 0.53 0.51 0.46 0.40 0.36 0.36 0.35 0.34 0.34 0.33 0.31 0.30 0.30 0.29"}, "peaks_in_eV_(and_Mb)": {"r²SCAN, whole hole": "534.6 (0.98), 538.6 (0.78)", "r²SCAN, half a hole": "534.6 (1.08), 538.6 (0.96)", "LAK, whole hole": "534.6 (0.96), 538.7 (0.73)"}, "edge_eV": {"r²SCAN, whole hole": 531.92, "r²SCAN, half a hole": 531.75, "LAK, whole hole": 531.86}, "mean_energy_eV": {"r²SCAN, whole hole": 538.5, "r²SCAN, half a hole": 538.7, "LAK, whole hole": 538.49}}, {"O": "atom 173", "neighbours_(and_how_many_O_each_metal_has)": "Ga at 1.85 Å (5 O), In at 2.11 Å (6 O), In at 2.21 Å (7 O), In at 2.26 Å (5 O)", "initial-state_shift_in_r²SCAN_eV": 0.11, "cross-section_in_Mb_at_every_0.5_eV_from_528_eV": {"r²SCAN, whole hole": "0.00 0.00 0.00 0.00 0.00 0.00 0.02 0.05 0.13 0.28 0.52 0.84 1.11 1.07 0.85 0.74 0.71 0.65 0.71 0.86 0.87 0.77 0.75 0.71 0.62 0.63 0.66 0.61 0.51 0.43 0.37 0.30 0.25 0.25 0.26 0.26 0.26 0.24 0.24 0.27 0.30"}, "peaks_in_eV_(and_Mb)": {"r²SCAN, whole hole": "534.2 (1.14), 537.7 (0.89), 540.9 (0.66)", "r²SCAN, half a hole": "534.1 (0.94), 537.5 (1.04), 540.7 (0.89)", "LAK, whole hole": "534.1 (1.12), 537.7 (0.84), 541.0 (0.63)"}, "edge_eV": {"r²SCAN, whole hole": 532.42, "r²SCAN, half a hole": 532.29, "LAK, whole hole": 532.41}, "mean_energy_eV": {"r²SCAN, whole hole": 538.48, "r²SCAN, half a hole": 538.8, "LAK, whole hole": 538.48}}, {"O": "atom 104", "neighbours_(and_how_many_O_each_metal_has)": "Ga at 1.90 Å (5 O), In at 2.12 Å (5 O), In at 2.18 Å (6 O)", "initial-state_shift_in_r²SCAN_eV": -0.17, "cross-section_in_Mb_at_every_0.5_eV_from_528_eV": {"r²SCAN, whole hole": "0.00 0.00 0.00 0.00 0.00 0.02 0.06 0.15 0.31 0.55 0.84 1.13 1.13 0.87 0.65 0.64 0.75 0.75 0.63 0.53 0.60 0.70 0.73 0.75 0.71 0.59 0.48 0.41 0.37 0.35 0.37 0.39 0.35 0.29 0.28 0.29 0.30 0.30 0.30 0.31 0.33"}, "peaks_in_eV_(and_Mb)": {"r²SCAN, whole hole": "533.7 (1.18), 536.2 (0.76), 539.5 (0.75), 543.4 (0.39)", "r²SCAN, half a hole": "534.1 (1.11), 536.2 (0.91), 539.5 (0.94)", "LAK, whole hole": "533.7 (1.15), 536.0 (0.74), 539.6 (0.71), 543.5 (0.38)"}, "edge_eV": {"r²SCAN, whole hole": 531.84, "r²SCAN, half a hole": 531.75, "LAK, whole hole": 531.84}, "mean_energy_eV": {"r²SCAN, whole hole": 538.28, "r²SCAN, half a hole": 538.53, "LAK, whole hole": 538.28}}, {"O": "atom 161", "neighbours_(and_how_many_O_each_metal_has)": "In at 2.06 Å (6 O), In at 2.06 Å (5 O), In at 2.17 Å (6 O)", "initial-state_shift_in_r²SCAN_eV": -0.54, "cross-section_in_Mb_at_every_0.5_eV_from_528_eV": {"r²SCAN, whole hole": "0.00 0.00 0.00 0.01 0.03 0.07 0.16 0.30 0.50 0.77 0.91 0.90 0.74 0.55 0.53 0.55 0.58 0.58 0.59 0.65 0.69 0.74 0.81 0.82 0.72 0.56 0.43 0.41 0.42 0.39 0.36 0.35 0.33 0.31 0.31 0.34 0.36 0.37 0.39 0.39 0.37"}, "peaks_in_eV_(and_Mb)": {"r²SCAN, whole hole": "533.2 (0.92), 539.3 (0.83)", "r²SCAN, half a hole": "533.4 (1.04), 539.5 (1.01)", "LAK, whole hole": "533.4 (0.87), 539.2 (0.79), 542.0 (0.42)"}, "edge_eV": {"r²SCAN, whole hole": 531.32, "r²SCAN, half a hole": 531.27, "LAK, whole hole": 531.29}, "mean_energy_eV": {"r²SCAN, whole hole": 538.46, "r²SCAN, half a hole": 538.59, "LAK, whole hole": 538.47}}, {"O": "atom 78", "neighbours_(and_how_many_O_each_metal_has)": "Ga at 1.93 Å (6 O), Ga at 1.98 Å (5 O), In at 2.24 Å (6 O), In at 2.27 Å (6 O)", "initial-state_shift_in_r²SCAN_eV": -0.33, "cross-section_in_Mb_at_every_0.5_eV_from_528_eV": {"r²SCAN, whole hole": "0.00 0.00 0.00 0.00 0.00 0.01 0.03 0.07 0.14 0.26 0.47 0.76 1.03 1.10 0.90 0.68 0.65 0.70 0.72 0.73 0.77 0.75 0.79 0.80 0.75 0.79 0.84 0.77 0.64 0.52 0.41 0.35 0.31 0.31 0.31 0.31 0.32 0.32 0.33 0.33 0.32"}, "peaks_in_eV_(and_Mb)": {"r²SCAN, whole hole": "534.4 (1.11), 539.3 (0.80), 541.0 (0.84)", "r²SCAN, half a hole": "534.5 (0.98), 539.0 (0.89), 541.1 (1.06)", "LAK, whole hole": "534.4 (1.08), 539.3 (0.76), 541.1 (0.80)"}, "edge_eV": {"r²SCAN, whole hole": 532.46, "r²SCAN, half a hole": 532.38, "LAK, whole hole": 532.48}, "mean_energy_eV": {"r²SCAN, whole hole": 538.88, "r²SCAN, half a hole": 539.24, "LAK, whole hole": 538.91}}, {"O": "atom 126", "neighbours_(and_how_many_O_each_metal_has)": "In at 2.07 Å (5 O), In at 2.13 Å (6 O), In at 2.14 Å (5 O)", "initial-state_shift_in_r²SCAN_eV": -0.17, "cross-section_in_Mb_at_every_0.5_eV_from_528_eV": {"r²SCAN, whole hole": "0.00 0.00 0.00 0.00 0.01 0.04 0.12 0.31 0.57 0.82 0.98 1.00 0.88 0.70 0.63 0.54 0.53 0.58 0.56 0.54 0.52 0.53 0.57 0.59 0.58 0.62 0.68 0.61 0.46 0.39 0.38 0.40 0.41 0.41 0.39 0.36 0.33 0.32 0.33 0.34 0.32"}, "peaks_in_eV_(and_Mb)": {"r²SCAN, whole hole": "533.3 (1.01), 536.5 (0.58), 541.0 (0.68), 544.3 (0.41)", "r²SCAN, half a hole": "533.6 (1.11), 536.2 (0.71), 540.9 (0.90), 543.7 (0.51)", "LAK, whole hole": "533.2 (0.98), 536.6 (0.54), 541.1 (0.67), 544.3 (0.41)"}, "edge_eV": {"r²SCAN, whole hole": 531.38, "r²SCAN, half a hole": 531.17, "LAK, whole hole": 531.37}, "mean_energy_eV": {"r²SCAN, whole hole": 538.42, "r²SCAN, half a hole": 538.54, "LAK, whole hole": 538.42}}], "mean_spectrum_of_those_atoms": {"cross-section_in_Mb_at_every_0.5_eV_from_528_eV": {"r²SCAN, whole hole": "0.00 0.00 0.00 0.00 0.01 0.03 0.09 0.20 0.38 0.61 0.80 0.91 0.92 0.83 0.70 0.62 0.62 0.62 0.61 0.65 0.70 0.73 0.75 0.73 0.67 0.64 0.61 0.54 0.46 0.40 0.36 0.35 0.33 0.32 0.32 0.32 0.31 0.31 0.32 0.32 0.32", "r²SCAN, half a hole": "0.00 0.00 0.00 0.01 0.03 0.07 0.14 0.24 0.39 0.59 0.79 0.91 0.94 0.90 0.78 0.73 0.73 0.72 0.71 0.74 0.79 0.86 0.89 0.87 0.85 0.84 0.81 0.72 0.61 0.52 0.46 0.43 0.41 0.39 0.38 0.37 0.36 0.36 0.36 0.36 0.36", "LAK, whole hole": "0.00 0.00 0.00 0.00 0.01 0.03 0.09 0.21 0.38 0.60 0.78 0.88 0.90 0.82 0.70 0.62 0.60 0.59 0.58 0.62 0.66 0.69 0.72 0.70 0.65 0.61 0.59 0.53 0.46 0.40 0.36 0.34 0.33 0.32 0.31 0.31 0.31 0.31 0.31 0.31 0.31"}, "peaks_in_eV_(and_Mb)": {"r²SCAN, whole hole": "533.8 (0.93), 539.1 (0.76)", "r²SCAN, half a hole": "533.9 (0.94), 539.0 (0.89)", "LAK, whole hole": "533.8 (0.91), 539.1 (0.72)"}, "edge_eV": {"r²SCAN, whole hole": 531.67, "r²SCAN, half a hole": 531.54, "LAK, whole hole": 531.65}, "mean_energy_eV": {"r²SCAN, whole hole": 538.46, "r²SCAN, half a hole": 538.66, "LAK, whole hole": 538.46}}, "run_times": ["r²SCAN ground state, with core levels and field gradients, in VASP (180 atoms): 496 s on 16 vCPUs (AMD EPYC).", "r²SCAN single point with a core hole, and its absorption at that density, in VASP, 8 runs (180 atoms): 1,736 to 3,470 s each on 16 vCPUs (AMD EPYC, Intel Xeon).", "r²SCAN single point with half a core hole, and its absorption at that density, in VASP, 8 runs (180 atoms): 1,542 to 3,655 s each on 16 vCPUs (AMD EPYC, Intel Xeon).", "LAK single point with a core hole, and its absorption at that density, in VASP, 8 runs (180 atoms): 2,093 to 3,038 s each on 16 vCPUs (AMD EPYC, Intel Xeon).", "LAK ground state, with core levels and field gradients, in VASP (180 atoms): 901 s on 16 vCPUs (AMD EPYC)."]}